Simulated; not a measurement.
{"material": "SrTiO₃/NaTa₀.₂₅Nb₀.₇₅O₃ on SrTiO₃(001)", "family": "junctions of perovskite oxides", "design": {"substrate": "SrTiO3", "face": "001", "first": "SrTiO3", "second": "NaTa0.25Nb0.75O3"}, "junction": "SrTiO₃/NaTa₀.₂₅Nb₀.₇₅O₃ on SrTiO₃(001)", "structure": "perovskite", "substrate": "SrTiO₃", "face": "(001)", "method": {"program": "dft", "version": "0.2.0 for most permittivities and relaxations of superlattices", "settings": "PAW at 520 eV. Each layer is relaxed in r²SCAN as a strained bulk crystal. Its band edges are those of a dielectric-dependent hybrid, which is PBE0 with its share of exact exchange set once to the inverse of the layer's electronic permittivity in r²SCAN. r²SCAN adds the shifts from a finer k-mesh and from spin–orbit coupling. The potentials at the atoms of an r²SCAN superlattice line up the two layers, whose middles are held while the interfaces relax, and the barriers are the mean of its two interfaces'."}, "check_against_measurements": {"summary": "The barrier for holes was compared with five measured junctions (Schafranek et al., 2011; Treske et al., 2015; Baniecki et al., 2017; Kim et al., 2019; Hoffmann et al., 2026), which are too few for a verdict. Two of the five are photoemission values that their authors think 0.3 and 0.4 eV too small, and two more junctions were left out since laboratories disagree. Its mean error was 0.58 eV in a value, more than the measured values' mean size of 0.34 eV, and 0.43 eV in a change between two junctions, which beats predicting no change (0.73 eV) only through one of the five. Two barriers calculated as 1.1 eV were measured as 0.16 and 0.30 eV, and one calculated as −0.54 eV as 0.15 eV. HSE06, which hadn't been chosen beforehand, did better on the same five, with 0.37 eV in a value and 0.16 eV in a change. The barrier for electrons did worse than predicting no change, with a mean error of 1.2 eV on six junctions, whose values were derived from valence offsets and gaps, or from tunnelling fits that their authors call underestimates (Kim et al., 2017 and 2019; Cho et al., 2021). Alloys and the gaps are unchecked.", "properties": {"barrier for holes": {"bar": "missed, with too few cases, an error in a change of 0.43 eV, against a bar of 0.35 and 0.73 for predicting no change, and an error in a value of 0.58 eV, against a bar of 0.17", "least_change_taken_as_resolved": "0.75 eV"}}, "failed": {"barrier for electrons": "an error in a change of 0.83 eV, against a bar of 0.13 and 0.27 for predicting no change"}}, "warnings": "An alloy is one small ordered cell, the interfaces are undoped, and the atoms don't vibrate. Whether a layer could be grown, or would relax its strain, separate or take another structure, is untested. Each bulk layer keeps a centre of inversion, so a ferroelectric is calculated unpolarised. The superlattice's free planes can polarise. In five junctions with a titanate, barring their moves in the plane changed the r²SCAN line-up by up to 0.05 eV. Relaxed in the DFT code's r²SCAN, eleven alloys' lattice constants lay from 0.1% below to 0.8% above the interpolated ones, so an alloy's strains can be out by that much. Two B cations in equal amounts are in rock-salt order, whose gap may be far from a random alloy's. The layers share an AO plane at one interface and a BO₂ plane at the other, and the barriers are the mean of the two. Those planes leave no charge even where the cations' valences differ, so any electron gas is left out.", "definitions": "The barrier for electrons is the second layer's conduction edge less the first's, and that for holes is the first's valence edge less the second's. Of the four methods, the last is the result, and the only one that the check against measurements speaks of. The substrate only sets the lattice in the plane. Strain is positive under tension, against a lattice that in an alloy is interpolated linearly between calculated ones.", "barriers_from_the_first_layer_into_the_second_eV": {"r²SCAN": {"electrons": -0.183, "holes": 0.375}, "HSE06": {"electrons": -0.347, "holes": 0.38}, "dielectric-dependent hybrid": {"electrons": -0.261, "holes": 0.427}, "that hybrid with spin–orbit coupling": {"electrons": -0.263, "holes": 0.43}}, "calculated_alignment": "staggered (type II)", "layers": [{"material": "SrTiO₃", "is_an_ordered_model_of_an_alloy": false, "strains_along_the_cell_vectors_in_the_plane_percent": [0.0, 0.0], "principal_strains_in_the_plane_percent": [0.0, 0.0], "strain_along_the_growth_percent": -0.07, "mean_bonds_A": {"Ti–O": 1.955}, "mean_B_O_B_angles_degrees": {"in the plane": 174.8, "across the plane": 172.7}, "electronic_permittivity_r2scan": 5.65, "share_of_exact_exchange": 0.177, "orbitals_of_the_edges_r2scan": {"valence": {"O 2p": 0.995, "Ti 3d": 0.005}, "conduction": {"Ti 3d": 1.0}}, "gap_eV": {"r²SCAN": 2.306, "HSE06": 3.384, "dielectric-dependent hybrid": 3.457, "that hybrid with spin–orbit coupling": 3.447}, "structure_before_relaxing_A": {"symbols": ["O", "O", "O", "O", "O", "O", "O", "O", "O", "O", "O", "O", "Ti", "Ti", "Ti", "Ti", "Sr", "Sr", "Sr", "Sr"], "cell": [[5.524, 0.0, 0.0], [0.0, 5.524, 0.0], [0.0, 0.0, 7.812]], "positions": [[1.2429, 1.5191, -0.195303], [4.0049, 1.2429, 0.195303], [1.5191, 4.2811, -0.195303], [4.2811, 4.0049, 0.195303], [0.276196, 0.0, 1.953], [2.485804, 2.762, 1.953], [1.2429, 1.5191, 4.101303], [4.0049, 1.2429, 3.710697], [1.5191, 4.2811, 4.101303], [4.2811, 4.0049, 3.710697], [-0.276196, 0.0, 5.859], [3.038196, 2.762, 5.859], [0.0, 0.0, 0.0], [2.762, 2.762, 0.0], [0.0, 0.0, 3.906], [2.762, 2.762, 3.906], [2.762, 0.0, 1.953], [0.0, 2.762, 1.953], [2.762, 0.0, 5.859], [0.0, 2.762, 5.859]]}, "structure_after_relaxing_A": {"symbols": ["O", "O", "O", "O", "O", "O", "O", "O", "O", "O", "O", "O", "Ti", "Ti", "Ti", "Ti", "Sr", "Sr", "Sr", "Sr"], "cell": [[5.524, 0.0, 0.0], [0.0, 5.524, 0.0], [0.0, 0.0, 7.806598]], "positions": [[1.380011, 1.382032, 7.718395], [4.142011, 1.379968, 0.088204], [1.381989, 4.144032, 7.718395], [4.143989, 4.141968, 0.088204], [0.123908, 0.000296, 1.95165], [2.638092, 2.762296, 1.95165], [1.380011, 1.382032, 3.991503], [4.142011, 1.379968, 3.815095], [1.381989, 4.144032, 3.991503], [4.143989, 4.141968, 3.815095], [5.400092, -0.000296, 5.854949], [2.885908, 2.761704, 5.854949], [0.0, -0.0, -0.0], [2.762, 2.762, -0.0], [0.0, -0.0, 3.903299], [2.762, 2.762, 3.903299], [2.764419, -0.000317, 1.95165], [-0.002419, 2.761683, 1.95165], [2.759581, 0.000317, 5.854949], [0.002419, 2.762317, 5.854949]]}}, {"material": "NaTa₀.₂₅Nb₀.₇₅O₃", "is_an_ordered_model_of_an_alloy": true, "strains_along_the_cell_vectors_in_the_plane_percent": [0.58, 0.58], "principal_strains_in_the_plane_percent": [0.58, 0.58], "strain_along_the_growth_percent": -0.08, "mean_bonds_A": {"Ta–O": 1.985, "Nb–O": 1.987}, "mean_B_O_B_angles_degrees": {"in the plane": 158.1, "across the plane": 157.1}, "electronic_permittivity_r2scan": 5.36, "share_of_exact_exchange": 0.187, "orbitals_of_the_edges_r2scan": {"valence": {"O 2p": 0.995}, "conduction": {"O 2p": 0.015, "Ta 5d": 0.018, "Nb 4d": 0.965}}, "gap_eV": {"r²SCAN": 2.498, "HSE06": 3.417, "dielectric-dependent hybrid": 3.623, "that hybrid with spin–orbit coupling": 3.614}, "structure_before_relaxing_A": {"symbols": ["O", "O", "O", "O", "O", "O", "O", "O", "O", "O", "O", "O", "Ta", "Nb", "Nb", "Nb", "Na", "Na", "Na", "Na"], "cell": [[5.524, 0.0, 0.0], [0.0, 5.524, 0.0], [0.0, 0.0, 7.738976]], "positions": [[1.2429, 1.5191, -0.193496], [4.0049, 1.2429, 0.193496], [1.5191, 4.2811, -0.193496], [4.2811, 4.0049, 0.193496], [0.276169, 0.0, 1.934744], [2.485831, 2.762, 1.934744], [1.2429, 1.5191, 4.062984], [4.0049, 1.2429, 3.675992], [1.5191, 4.2811, 4.062984], [4.2811, 4.0049, 3.675992], [-0.276169, 0.0, 5.804232], [3.038169, 2.762, 5.804232], [0.0, 0.0, 0.0], [2.762, 2.762, 0.0], [0.0, 0.0, 3.869488], [2.762, 2.762, 3.869488], [2.762, 0.0, 1.934744], [0.0, 2.762, 1.934744], [2.762, 0.0, 5.804232], [0.0, 2.762, 5.804232]]}, "structure_after_relaxing_A": {"symbols": ["O", "O", "O", "O", "O", "O", "O", "O", "O", "O", "O", "O", "Ta", "Nb", "Nb", "Nb", "Na", "Na", "Na", "Na"], "cell": [[5.524, 0.0, 0.0], [0.0, 5.524, 0.0], [0.000183, -0.000123, 7.760126]], "positions": [[1.200337, 1.557696, 7.481559], [3.964626, 1.202417, 0.278057], [1.559556, 4.32146, 7.482069], [4.323846, 3.966181, 0.278567], [0.387387, 0.069645, 1.939195], [2.374643, 2.831226, 1.939814], [1.196669, 1.563118, 4.157672], [3.958498, 1.198484, 3.602842], [1.565685, 4.325393, 4.157284], [4.327513, 3.960759, 3.602454], [5.136796, -0.069768, 5.820932], [3.14954, 2.692651, 5.820312], [-0.0, 0.0, 0.0], [2.762, 2.762, 0.0], [9.1e-05, -6.1e-05, 3.880063], [2.762091, 2.761939, 3.880063], [2.786452, -0.125237, 1.943157], [-0.025884, 2.638132, 1.943314], [2.737731, 0.125114, 5.816969], [0.026067, 2.885745, 5.816812]]}}], "superlattice": {"thicknesses_A": {"NaTa₀.₂₅Nb₀.₇₅O₃": 21.3, "SrTiO₃": 25.4}, "atoms_held": [1, 3, 6, 8, 11, 14, 17, 20, 23, 26, 29, 31, 34, 36, 39, 42, 45, 48, 51, 53, 56, 59, 63, 66, 70, 73, 76, 79, 82, 85, 89, 92, 95, 98, 102, 105, 108, 111, 115, 118], "structure_before_relaxing_A": {"symbols": ["O", "O", "O", "O", "O", "O", "O", "O", "O", "O", "O", "O", "O", "O", "O", "O", "O", "O", "O", "O", "O", "O", "O", "O", "O", "O", "O", "O", "O", "O", "O", "O", "O", "Ta", "Ta", "Ta", "Nb", "Nb", "Nb", "Nb", "Nb", "Nb", "Nb", "Nb", "Na", "Na", "Na", "Na", "Na", "Na", "Na", "Na", "Na", "Na", "Na", "O", "O", "O", "O", "O", "O", "O", "O", "O", "O", "O", "O", "O", "O", "O", "O", "O", "O", "O", "O", "O", "O", "O", "O", "O", "O", "O", "O", "O", "O", "O", "O", "O", "O", "O", "O", "O", "O", "O", "Ti", "Ti", "Ti", "Ti", "Ti", "Ti", "Ti", "Ti", "Ti", "Ti", "Ti", "Ti", "Ti", "Sr", "Sr", "Sr", "Sr", "Sr", "Sr", "Sr", "Sr", "Sr", "Sr", "Sr", "Sr", "Sr"], "cell": [[5.524, 0.0, 0.0], [0.0, 5.524, 0.0], [0.000503, -0.000338, 46.71179]], "positions": [[1.200657, 1.557481, 46.433223], [1.200337, 1.557696, 7.481559], [1.20052, 1.557573, 15.241685], [3.964809, 1.202294, 8.038183], [3.964992, 1.202171, 15.798309], [1.559876, 4.321245, 46.433733], [1.559556, 4.32146, 7.482069], [1.559739, 4.321337, 15.242195], [4.324029, 3.966058, 8.038693], [4.324212, 3.965935, 15.798819], [0.387387, 0.069645, 1.939195], [0.38757, 0.069522, 9.699321], [0.387753, 0.069399, 17.459447], [2.374643, 2.831226, 1.939814], [2.374826, 2.831103, 9.69994], [2.375009, 2.83098, 17.460066], [1.196669, 1.563118, 4.157672], [1.196852, 1.562995, 11.917798], [1.197035, 1.562872, 19.677924], [3.958498, 1.198484, 3.602842], [3.958681, 1.198361, 11.362968], [3.958864, 1.198238, 19.123094], [1.565685, 4.325393, 4.157284], [1.565868, 4.32527, 11.91741], [1.566051, 4.325147, 19.677536], [4.327513, 3.960759, 3.602454], [4.327696, 3.960636, 11.36258], [4.327879, 3.960513, 19.122706], [5.136796, 5.454232, 5.820932], [5.136979, 5.454109, 13.581058], [3.14954, 2.692651, 5.820312], [3.149723, 2.692528, 13.580438], [3.149906, 2.692405, 21.340564], [0.0, -0.0, -0.0], [0.000183, 5.523877, 7.760126], [0.000366, 5.523754, 15.520252], [2.762183, 2.761877, 7.760126], [2.762366, 2.761754, 15.520252], [9.1e-05, 5.523939, 3.880063], [0.000274, 5.523816, 11.640189], [0.000457, 5.523693, 19.400315], [2.762091, 2.761939, 3.880063], [2.762274, 2.761816, 11.640189], [2.762457, 2.761693, 19.400315], [2.786452, 5.398763, 1.943157], [2.786635, 5.39864, 9.703283], [2.786818, 5.398517, 17.463409], [5.498116, 2.638132, 1.943314], [5.498299, 2.638009, 9.70344], [5.498482, 2.637886, 17.463566], [2.737731, 0.125114, 5.816969], [2.737914, 0.124991, 13.577095], [0.026067, 2.885745, 5.816812], [0.02625, 2.885622, 13.576938], [0.026433, 2.885499, 21.337064], [1.380514, 1.381694, 23.203793], [1.380514, 1.381694, 31.010391], [1.380514, 1.381694, 38.816989], [4.142514, 1.37963, 23.3802], [4.142514, 1.37963, 31.186798], [4.142514, 1.37963, 38.993396], [4.142011, 1.379968, 0.088204], [1.382492, 4.143694, 23.203793], [1.382492, 4.143694, 31.010391], [1.382492, 4.143694, 38.816989], [4.144492, 4.14163, 23.3802], [4.144492, 4.14163, 31.186798], [4.144492, 4.14163, 38.993396], [4.143989, 4.141968, 0.088204], [0.124411, -4.2e-05, 25.243646], [0.124411, -4.2e-05, 33.050244], [0.124411, -4.2e-05, 40.856842], [2.638595, 2.761958, 25.243646], [2.638595, 2.761958, 33.050244], [2.638595, 2.761958, 40.856842], [1.380514, 1.381694, 27.283499], [1.380514, 1.381694, 35.090097], [1.380514, 1.381694, 42.896695], [4.142514, 1.37963, 27.107091], [4.142514, 1.37963, 34.913689], [4.142514, 1.37963, 42.720287], [1.382492, 4.143694, 27.283499], [1.382492, 4.143694, 35.090097], [1.382492, 4.143694, 42.896695], [4.144492, 4.14163, 27.107091], [4.144492, 4.14163, 34.913689], [4.144492, 4.14163, 42.720287], [5.400595, 5.523366, 21.340347], [5.400595, 5.523366, 29.146945], [5.400595, 5.523366, 36.953543], [5.400595, 5.523366, 44.760141], [2.886411, 2.761366, 29.146945], [2.886411, 2.761366, 36.953543], [2.886411, 2.761366, 44.760141], [0.000503, 5.523662, 23.291996], [0.000503, 5.523662, 31.098594], [0.000503, 5.523662, 38.905192], [2.762503, 2.761662, 23.291996], [2.762503, 2.761662, 31.098594], [2.762503, 2.761662, 38.905192], [2.762, 2.762, -0.0], [0.000503, 5.523662, 27.195295], [0.000503, 5.523662, 35.001893], [0.000503, 5.523662, 42.808491], [2.762503, 2.761662, 27.195295], [2.762503, 2.761662, 35.001893], [2.762503, 2.761662, 42.808491], [2.764922, 5.523345, 25.243646], [2.764922, 5.523345, 33.050244], [2.764922, 5.523345, 40.856842], [5.522084, 2.761345, 25.243646], [5.522084, 2.761345, 33.050244], [5.522084, 2.761345, 40.856842], [2.760084, -2.1e-05, 21.340347], [2.760084, -2.1e-05, 29.146945], [2.760084, -2.1e-05, 36.953543], [2.760084, -2.1e-05, 44.760141], [0.002922, 2.761979, 29.146945], [0.002922, 2.761979, 36.953543], [0.002922, 2.761979, 44.760141]]}, "structure_after_relaxing_A": {"symbols": ["O", "O", "O", "O", "O", "O", "O", "O", "O", "O", "O", "O", "O", "O", "O", "O", "O", "O", "O", "O", "O", "O", "O", "O", "O", "O", "O", "O", "O", "O", "O", "O", "O", "Ta", "Ta", "Ta", "Nb", "Nb", "Nb", "Nb", "Nb", "Nb", "Nb", "Nb", "Na", "Na", "Na", "Na", "Na", "Na", "Na", "Na", "Na", "Na", "Na", "O", "O", "O", "O", "O", "O", "O", "O", "O", "O", "O", "O", "O", "O", "O", "O", "O", "O", "O", "O", "O", "O", "O", "O", "O", "O", "O", "O", "O", "O", "O", "O", "O", "O", "O", "O", "O", "O", "O", "Ti", "Ti", "Ti", "Ti", "Ti", "Ti", "Ti", "Ti", "Ti", "Ti", "Ti", "Ti", "Ti", "Sr", "Sr", "Sr", "Sr", "Sr", "Sr", "Sr", "Sr", "Sr", "Sr", "Sr", "Sr", "Sr"], "cell": [[5.524, 0.0, 0.0], [0.0, 5.524, 0.0], [0.000503, -0.000338, 46.71179]], "positions": [[1.496285, 1.31933, 46.494908], [1.200337, 1.557696, 7.481559], [1.162766, 1.586493, 15.23314], [3.964809, 1.202294, 8.038183], [3.916086, 1.162691, 15.772994], [1.29076, 4.070283, 46.491547], [1.559556, 4.32146, 7.482069], [1.563619, 4.338493, 15.269734], [4.324029, 3.966058, 8.038693], [4.332338, 3.94572, 15.796706], [0.339042, 0.002949, 1.961021], [0.38757, 0.069522, 9.699321], [0.333681, 0.14249, 17.452917], [2.444727, 2.768872, 1.937041], [2.374826, 2.831103, 9.69994], [2.400305, 2.805581, 17.457519], [1.143371, 1.584623, 4.14826], [1.196852, 1.562995, 11.917798], [1.1444, 1.629528, 19.684219], [3.899606, 1.123729, 3.63478], [3.958681, 1.198361, 11.362968], [3.888657, 1.135396, 19.236551], [1.611914, 4.347932, 4.149617], [1.565868, 4.32527, 11.91741], [1.66253, 4.419778, 19.539161], [4.387432, 3.889781, 3.636554], [4.327696, 3.960636, 11.36258], [4.385623, 3.921924, 19.132551], [5.134997, 5.422437, 5.827596], [5.136979, 5.454109, 13.581058], [3.135681, 2.662466, 5.821003], [3.149723, 2.692528, 13.580438], [3.023736, 2.799067, 21.33569], [-0.019678, 0.015848, 0.055554], [0.000183, 5.523877, 7.760126], [0.071173, 5.526403, 15.501016], [2.762183, 2.761877, 7.760126], [2.838764, 2.72934, 15.533958], [-0.044042, 5.673452, 3.913008], [0.000274, 5.523816, 11.640189], [0.003468, 5.397674, 19.391273], [2.795434, 2.914698, 3.873546], [2.762274, 2.761816, 11.640189], [2.707005, 2.654439, 19.413239], [2.720988, 5.601983, 1.869689], [2.786635, 5.39864, 9.703283], [2.7964, 5.330905, 17.451566], [5.546341, 2.829317, 1.874012], [5.498299, 2.638009, 9.70344], [5.530214, 2.588693, 17.44725], [2.720639, 0.20133, 5.818174], [2.737914, 0.124991, 13.577095], [0.035881, 2.955721, 5.819027], [0.02625, 2.885622, 13.576938], [-0.038178, 2.7774, 21.566531], [1.397981, 1.326912, 23.181229], [1.380514, 1.381694, 31.010391], [1.367013, 1.407924, 38.805859], [4.151117, 1.35706, 23.418033], [4.142514, 1.37963, 31.186798], [4.132484, 1.380758, 38.998625], [4.264916, 1.546895, 0.140716], [1.367356, 4.095526, 23.214983], [1.382492, 4.143694, 31.010391], [1.394202, 4.173143, 38.805281], [4.096653, 4.154325, 23.478969], [4.144492, 4.14163, 31.186798], [4.160316, 4.14694, 38.998307], [4.019855, 4.292471, 0.140022], [0.15761, -0.003954, 25.254678], [0.124411, -4.2e-05, 33.050244], [0.150276, 0.021077, 40.853281], [2.607458, 2.709871, 25.256709], [2.638595, 2.761958, 33.050244], [2.618002, 2.783478, 40.847261], [1.403911, 1.335183, 27.321009], [1.380514, 1.381694, 35.090097], [1.377711, 1.410442, 42.914997], [4.1671, 1.379938, 27.112937], [4.142514, 1.37963, 34.913689], [4.140025, 1.397848, 42.677929], [1.360283, 4.098788, 27.295732], [1.382492, 4.143694, 35.090097], [1.383632, 4.176396, 42.912903], [4.120938, 4.1406, 27.093128], [4.144492, 4.14163, 34.913689], [4.155255, 4.164051, 42.679666], [5.322939, 5.422829, 21.3325], [5.391399, 5.505377, 29.15172], [5.400595, 5.523366, 36.953543], [5.332496, 5.561968, 44.754776], [2.895341, 2.758368, 29.151393], [2.886411, 2.761366, 36.953543], [2.954992, 2.795247, 44.744523], [-0.000225, 5.59555, 23.321222], [0.000503, 5.523662, 31.098594], [0.000426, 5.497544, 38.88982], [2.759421, 2.838372, 23.323664], [2.762503, 2.761662, 31.098594], [2.75693, 2.735248, 38.917169], [2.722072, 2.766796, 0.065268], [0.007243, 5.5811, 27.205746], [0.000503, 5.523662, 35.001893], [-0.008587, 5.479462, 42.770053], [2.761481, 2.815742, 27.204196], [2.762503, 2.761662, 35.001893], [2.763676, 2.71456, 42.835696], [2.765422, 5.573862, 25.271131], [2.764922, 5.523345, 33.050244], [2.763114, 5.498498, 40.843503], [5.518648, 2.811968, 25.23504], [5.522084, 2.761345, 33.050244], [5.521212, 2.73653, 40.843218], [2.769515, 0.013957, 21.497764], [2.764389, 0.013838, 29.158484], [2.760084, -2.1e-05, 36.953543], [2.748866, -0.038925, 44.719261], [0.001548, 2.77803, 29.153041], [0.002922, 2.761979, 36.953543], [-0.004598, 2.735273, 44.719772]]}}, "run_times": ["r²SCAN relaxation of a strained layer in the DFT code, 2 runs (20 atoms): 23 to 38 s each on 16 vCPUs (AMD EPYC).", "r²SCAN bands and permittivity of a strained layer in the DFT code (20 atoms): 263 s on 16 vCPUs (AMD EPYC).", "r²SCAN, HSE06, dielectric-dependent hybrid and spin–orbit levels of a strained layer in the DFT code, 2 runs (20 atoms): 81 to 191 s each on 16 vCPUs (AMD EPYC, Intel Xeon).", "r²SCAN relaxation of a strained layer in the DFT code, 2 runs (20 atoms): 28 to 77 s each on 16 vCPUs (AMD EPYC).", "r²SCAN bands and permittivity of a strained layer in the DFT code (20 atoms): 156 s on 16 vCPUs (Intel Xeon).", "r²SCAN relaxation of the superlattice (120 atoms): 483 s on 16 vCPUs (Intel Xeon)."]}